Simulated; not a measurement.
{"title": "Selective deposition: Ru(EtCp)₂ [bis(ethylcyclopentadienyl)ruthenium] on a layer of the inhibitor aniline on amorphous HfO₂ with 6.7 F per nm²", "layer": {"each_molecule_binds_by": "aniline → aniline*", "molecules_in_the_full_cell": 4, "molecules_per_nm2": 3.3, "note": "The layer is taken as given here, whether or not it would form and last at a process's temperature."}, "notation": "A star marks what is bound to the surface, and an inhibitor's group is written as its formula in square brackets.", "series": [{"series": "Selective deposition: Ru(EtCp)₂ [bis(ethylcyclopentadienyl)ruthenium] on a layer of aniline on each surface", "what_changes": "the surface"}, {"series": "Selective deposition: each precursor on a layer of aniline on amorphous HfO₂ with 6.7 F per nm²", "what_changes": "the precursor"}, {"series": "Selective deposition: Ru(EtCp)₂ [bis(ethylcyclopentadienyl)ruthenium] on a layer of each inhibitor on amorphous HfO₂ with 6.7 F per nm²", "what_changes": "the inhibitor"}], "method": {"slab": "The slab was cut from a glass that the learned potential PET-MAD-S 1.6 quenched from the melt, and that r²SCAN+rVV10 relaxed to zero stress. Its lower part is held, and carries three split water molecules. That potential placed the water, and annealed the slab, and r²SCAN+rVV10 then chose among several forms. The top's F atoms took the places of the hydroxyls from four split water molecules. Learned potentials proposed the layer's packing. For this record DFT relaxed all but the 49 held atoms of the slab's 153 (Hf₂₈C₂₄H₃₄N₄O₅₅F₈), in a periodic cell of 11.05 by 10.82 Å at 92° (1.19 nm²) that is 35 Å high. Those atoms and that height are the full layer's.", "dft": "Plane-wave PAW DFT, with a cutoff of 570 eV (around which the plane waves fade out), the Γ point alone, Gaussian smearing of 0.01 eV and a dipole correction. Each gas is one molecule in a box, at the same cutoff. Structures were converged on r²SCAN+rVV10's own forces, to 0.05 eV/Å, or at worst 0.1, unless a doubt says otherwise, by our optimiser, in which a learned potential only chooses the next point. Each energy is then a single point with a search for lower electronic states, magnetic ones included. The values in HSE06-D3(BJ), optB88-vdW, rev-vdW-DF2 and ωB97M-V are such single points on r²SCAN+rVV10's structures, and not those methods' own minima or saddles.", "search": "The structures were proposed by the potential PET-MAD (PET-MAD-S 1.6, learned from r²SCAN without spin), with D3(BJ) added. For binding, the whole precursor was dropped on the layer from up to 30 starts, and the lowest were briefly annealed with the layer. A reaction's own start counts as bound too, unless the potential's way in to it has a hump that would hinder it. A lower start behind such a hump is noted, or listed as a reaction if it binds by over 1.8 eV. Each search's energies count from the lowest, in DFT, of a few forms of the layer alone, among them any lower one that it had itself made. These reactions were searched, unless a note says otherwise: the sort that is fastest on the clean face and up to two others, at the roomiest places that the layer leaves, and the likeliest of a few sorts of attack on the inhibitor. For each, the precursor was lowered into the layer from up to 30 starts, held with its bonds half made, and annealed. The lowest structures were climbed to saddles, or scanned along those bonds. Where the top was low, the precursor was also drawn back out by stages, to look for a higher point on its way in. DFT then converged the best path's top and its products, but didn't follow the path between them. A saddle has a negative curvature in DFT along the reacting bonds, and may have soft unstable motions besides. Where none was reached, the top is a structure that springs held, without the springs' energy, which can lie above or below the true saddle. Where the way in has a top too, the values are for the one whose free energy at 500 K is estimated to be higher, and each rate takes whichever is higher by its own method and temperature. A second learned potential also annealed some of the best structures, and its structure is used where DFT found that clearly lower. A lower pose or path, or another reaction altogether, may exist.", "states": "All of these are r²SCAN+rVV10's, unless a key names another method. An atom's number is its place in the cell, and a bonded neighbour is any atom within about 1.3 times the sum of the covalent radii, which at a saddle can be a mere contact. Energies count from the surface before the step, with any arriving gas far away. A slab's gap and edges are those of the whole thin slab at its k-points, surface states and underside included, so they aren't the material's own. The dipole is the whole cell's, and is positive where its positive end is on top. The room above a site is the mean distance to the inhibitors' nearest heavy atom from points 1.5, 3 and 4.5 Å above it, each counted up to 6 Å. Positions are those of the precursor and the atoms that hold it, with the vacuum along +z.", "rates": "Rates are by transition-state theory, from each named method's energies on r²SCAN+rVV10's structures, with a value for each temperature. The spread is the range of the methods' logarithms. rev-vdW-DF2 and optB88-vdW are close kin, so their agreement shows little. Gases are ideal, with their translation, rigid rotation, symmetry number and spin. Estimated vibrations come from a rule of ours, which turns a gas's rigid motions into soft vibrations and is fitted to calculated ones, so their prefactors are only typical ones. On 919 calculated states, most of them outside that fit, it misses the free energy's thermal part by 12% on average (about 13-fold in a rate at 280 °C), and by far more with bulky ligands, so it's shifted to match a like calculated state where there is one. For a bulky precursor that is bonded or reacting on an insulator's layer, that shift instead comes from fits of ours to how tightly its structure is held, made on about 4,000 calculated states. With each face left out in turn, they miss those states' thermal part by 5% on average (about threefold in a rate at 250 °C). They're less sure in the most crowded states, and at a top that is no saddle. Every site is taken to cover 0.2 nm², to match the calculated one, to ignore its neighbours and to trap each molecule that strikes it while it's empty. Desorption follows from that by detailed balance. “At once” marks a constant over kT/h, about 10¹³ s⁻¹, where this theory fails and no spread is given. A reaction's rate is how fast an unreacted site is converted for good, if that were its only reaction. A product can fall back until its by-product leaves, or until a further step uses it up, which is assumed to take a second. Only the time that a site spends unreacted is counted, so a rate can exceed that step's. The rate includes the wait for a molecule, so it can't exceed the collisions, and methods that all reach that limit may still differ on the barrier. Tunnelling, other conformers and a weakly bound molecule's free gliding are left out, so the spread isn't the whole error. These are single steps on an ideal face, and not rates of growth."}, "known_errors": ["This method's transition states missed our check against measurements: r²SCAN+rVV10 put 18 of 19, mostly of small molecules on silicon and metals, lower against the gas than experiments do, and was off by 0.38 eV on average (76% of their mean size, or 3.7 decades in a rate at 250 °C), and rev-vdW-DF2 by 0.30 eV (59%). A second check judged r²SCAN+rVV10's mean errors by pass marks that we fixed beforehand. Its measurements are mostly of small molecules, and its desorptions mostly of weakly bound ones, near 200 K. The 55 free-energy barriers to desorption from metals were 22% off, mostly too high, which passes, but is no better than guessing one value for all (rev-vdW-DF2 was 30% off, mostly too low, and misses). Without Au and Ag r²SCAN+rVV10's error is 32%, which would miss. The 31 on bare oxides and graphite were 18% off, which passes (rev-vdW-DF2 was 29% off, and misses). The 20 prefactors of desorption were 1.5 decades off, mostly too high, which only just passes, but is no better than guessing one value for all. The 16 free-energy barriers to a first reaction on metals were 26% off, mostly too low, which misses (rev-vdW-DF2 was 26% off, mostly too low, and misses). The 14 free-energy barriers to a layer's decomposition on metals were 51% off, mostly too high, which misses, and is no better than guessing one value for all (rev-vdW-DF2 was 50% off, and misses). The worst was four times too high, in a perfect layer that left its fragments no free site, and 3 more layers gave no value. The 10 chances that a precursor reacts at a collision were 4.2 decades off, too high in 8, which misses, and is no better than guessing one value for all (rev-vdW-DF2 was 4.0 decades off, too high in 8, and misses). About half of those references are our estimates from the dose that saturates a face, whereas the calculation is for its best site. The 12 chances that H₂ or CH₄ reacts at a collision with a metal were 1.6 decades off, too high in 12, which passes (rev-vdW-DF2 was 1.0 decades off, too high in 10, and passes). The 43 full layers' densities were 27% off, which misses. On metals the outcome was right for 42 of 43 molecules that react on heating, and 18 of 27 that leave whole, which misses. Another 5 of its slowest cases hadn't ended. No rate was checked for a precursor of Mo, Ru or Hf, on a native oxide, or for any precursor on a layer.", "The layer is one packing in a small periodic cell, on an ideal slab, and a missing molecule repeats in every cell. A real layer has a range of gaps, and boundaries and dirt, and can spread aside to make room. A co-reactant can also change it, as by hydrolysing a silane's remaining ligands. So these numbers don't say whether a real film grows. No barrier in a layer has been checked against a measurement.", "Forty cases on layers were searched again, from another seed and with twice the effort. In r²SCAN+rVV10, 76 bound states moved by 0.06 eV on average (5% of the binding), and three were lower by 0.2 to 0.9 eV. 126 reactions' tops moved by 0.15 eV (13% of their mean distance from the gas's level): 12 were lower by 0.2 to 1.3 eV, and 14 higher by 0.2 to 1.0. So the fastest rate at 250 °C moved over a hundredfold on 17 of 75 faces. Both searches share their potentials and their rules for sites, and can miss the same path.", "Outside the rates, energies are electronic ones, extrapolated to no smearing, with no zero-point, thermal or entropy terms and no spin–orbit coupling. They hold for this slab and coverage, and the slab's size wasn't varied for this case.", "These are calculated steps on ideal slabs, and no forecast of whether or where a film grows, even where the methods agree. A rule that we built on such steps called 22 of 50 published cases of selective deposition rightly (44%), where always saying “no selectivity” gets 25.", "The fluorinated HfO₂ slab isn't in its lowest form. The values here count from the slab as it was prepared, unless they say otherwise."], "doubts": ["This is one patch of 1.2 nm² of one glass, whose sites differ from each other and from other patches'."], "on_the_full_layer": {"the_layer_alone": {"room_above_the_roomiest_site_Å": 2.9, "gap_eV": {"r²SCAN+rVV10": 3.77, "HSE06-D3(BJ)": 4.8}, "band_edges_from_the_vacuum_eV": {"r²SCAN+rVV10": {"highest_filled": -5.29, "lowest_empty": -1.52}, "HSE06-D3(BJ)": {"highest_filled": -5.95, "lowest_empty": -1.15}}, "dipole_e_Å": 0.84}, "binding": {"value": {"quantity": "adsorption energy of the whole precursor, which is negative where it binds", "eV": {"r²SCAN+rVV10": -0.85, "HSE06-D3(BJ)": -0.89, "optB88-vdW": -1.08, "rev-vdW-DF2": -0.75}, "agreement": "The slab's 4 methods with dispersion agree on the sign, and span 0.33 eV, or 39% of r²SCAN+rVV10's value."}, "held_by": "no bond or hydrogen bond, going by distances", "shortest_distances_Å": {"its H to the face's F": 2.24}, "height_of_its_Ru_above_the_undisturbed_layer's_highest_heavy_atom_Å": 1.9, "bader_charge_of_the_bound_molecule_e": 0.0}, "reactions": [{"sort": "scission of its Ru–EtCp bond", "equation": "Ru(EtCp)₂ → Ru(EtCp)* + EtCp*"}, {"sort": "an attack at the inhibitor's own N–H", "equation": "[C₆H₆N]H* + Ru(EtCp)₂ → [C₆H₆N]Ru(EtCp)* + EtCpH"}], "rates": {"celsius": [150, 250, 350], "gas_pressure_Pa": 10, "log10_collisions_with_a_site_per_second": [4.2, 4.1, 4.1], "the_whole_molecule": {"vibrations": "estimated", "entropy_of_adsorption_J_per_mol_K_at_250_C_and_1_bar": -198, "desorption": {"log10_prefactor_per_second_at_250_C": 18.2, "arrhenius_activation_energy_eV_at_250_C": {"r²SCAN+rVV10": 0.74, "rev-vdW-DF2": 0.64, "optB88-vdW": 0.97, "HSE06-D3(BJ)": 0.78}, "log10_rate_constant_per_second": {"r²SCAN+rVV10": [9.4, 11.1, 12.2], "rev-vdW-DF2": [10.6, 12.1, 13.1], "optB88-vdW": [6.7, 8.9, 10.4], "HSE06-D3(BJ)": [8.9, 10.7, 11.9], "spread": [3.9, 3.2, 2.7]}}, "log10_share_of_sites_taken_if_it_did_not_react": {"r²SCAN+rVV10": [-5.2, -7.0, -8.1], "rev-vdW-DF2": [-6.5, -8.0, -9.0], "optB88-vdW": [-2.5, -4.8, -6.3], "HSE06-D3(BJ)": [-4.7, -6.6, -7.8], "spread": [4.0, 3.2, 2.7]}}, "reactions": [{"equation": "Ru(EtCp)₂ → Ru(EtCp)* + EtCp*"}, {"equation": "[C₆H₆N]H* + Ru(EtCp)₂ → [C₆H₆N]Ru(EtCp)* + EtCpH, where the inhibitor's group is in square brackets", "vibrations": "estimated", "over_its_transition_state_from_the_bound_molecule": {"log10_prefactor_per_second_at_250_C": 13.1, "arrhenius_activation_energy_eV_at_250_C": {"r²SCAN+rVV10": 4.33, "rev-vdW-DF2": 4.17, "optB88-vdW": 4.07, "HSE06-D3(BJ)": 4.65}, "log10_rate_constant_per_second": {"r²SCAN+rVV10": [-38.4, -28.6, -21.9], "rev-vdW-DF2": [-36.5, -27.1, -20.6], "optB88-vdW": [-35.3, -26.1, -19.8], "HSE06-D3(BJ)": [-42.3, -31.7, -24.5], "spread": [7.0, 5.6, 4.7]}}, "log10_reverse_rate_constant_per_second": {"r²SCAN+rVV10": [6.0, 7.6, 8.6], "rev-vdW-DF2": [6.3, 7.8, 8.8], "optB88-vdW": [6.4, 7.9, 8.9], "HSE06-D3(BJ)": [7.8, 9.0, 9.8], "spread": [1.8, 1.4, 1.2]}, "desorption_of_its_by_product": "at once", "log10_chance_that_a_colliding_molecule_reacts_before_it_leaves": {"r²SCAN+rVV10": [-47.8, -39.7, -34.1], "rev-vdW-DF2": [-47.2, -39.2, -33.7], "optB88-vdW": [-42.0, -35.0, -30.2], "HSE06-D3(BJ)": [-51.2, -42.4, -36.4], "spread": [9.2, 7.4, 6.2]}, "log10_rate_per_site_per_second_if_it_were_the_only_reaction": {"r²SCAN+rVV10": [-43.6, -35.5, -30.0], "rev-vdW-DF2": [-43.0, -35.0, -29.6], "optB88-vdW": [-37.8, -30.9, -26.1], "HSE06-D3(BJ)": [-47.0, -38.3, -32.3], "spread": [9.2, 7.4, 6.2]}}]}}, "on_the_layer_with_one_molecule_missing": {"the_layer_alone": {"room_above_the_roomiest_site_Å": 3.9, "gap_eV": {"r²SCAN+rVV10": 3.72, "HSE06-D3(BJ)": 4.7}, "band_edges_from_the_vacuum_eV": {"r²SCAN+rVV10": {"highest_filled": -5.34, "lowest_empty": -1.62}, "HSE06-D3(BJ)": {"highest_filled": -5.97, "lowest_empty": -1.27}}, "dipole_e_Å": 0.79}, "binding": {"value": {"quantity": "adsorption energy of the whole precursor, which is negative where it binds", "eV": {"r²SCAN+rVV10": -1.1, "HSE06-D3(BJ)": -1.23, "optB88-vdW": -1.37, "rev-vdW-DF2": -0.97, "ωB97M-V": -1.23}, "agreement": "The slab's 5 methods with dispersion agree on the sign, and span 0.40 eV, or 36% of r²SCAN+rVV10's value."}, "held_by": "no bond or hydrogen bond, going by distances", "shortest_distances_Å": {"its H to the face's F": 2.2}, "height_of_its_Ru_above_the_undisturbed_layer's_highest_heavy_atom_Å": 0.1, "bader_charge_of_the_bound_molecule_e": 0.03}, "reactions": [{"sort": "scission of its Ru–EtCp bond", "equation": "Ru(EtCp)₂ → Ru(EtCp)* + EtCp*", "outcome": "Its products didn't keep their bonds as DFT relaxed them."}, {"sort": "an attack at the inhibitor's own N–H", "equation": "[C₆H₆N]H* + Ru(EtCp)₂ → [C₆H₆N]Ru(EtCp)* + EtCpH", "outcome": "DFT converged a saddle. On the way in between the inhibitors, the potential found no hump that lay above both its own top of the reaction and a level 1.1 eV under the gas.", "doubts": ["Some of these results are doubtful; see the notes after them."], "values": [{"quantity": "energy of the saddle, from the layer and the gas apart", "eV": {"r²SCAN+rVV10": 2.07, "HSE06-D3(BJ)": 2.22, "optB88-vdW": 1.67, "rev-vdW-DF2": 2.07, "ωB97M-V": 2.42}, "agreement": "The slab's 5 methods with dispersion agree on the sign, and span 0.75 eV, or 36% of r²SCAN+rVV10's value."}, {"quantity": "barrier, from the bound precursor to the saddle", "eV": {"r²SCAN+rVV10": 3.17, "HSE06-D3(BJ)": 3.44, "optB88-vdW": 3.03, "rev-vdW-DF2": 3.04, "ωB97M-V": 3.65}, "agreement": "The slab's 5 methods with dispersion span 0.62 eV, or 20% of r²SCAN+rVV10's value."}, {"quantity": "reaction energy with all the products on the surface, from the layer and the gas apart", "eV": {"r²SCAN+rVV10": 1.11, "HSE06-D3(BJ)": 1.3, "optB88-vdW": 0.75, "rev-vdW-DF2": 1.2, "ωB97M-V": 1.27}, "agreement": "The slab's 5 methods with dispersion agree on the sign, and span 0.55 eV, or 50% of r²SCAN+rVV10's value."}, {"quantity": "reaction energy with its last product in the gas, from the layer and the gas apart", "eV": {"r²SCAN+rVV10": 2.07, "HSE06-D3(BJ)": 2.11, "optB88-vdW": 1.83, "rev-vdW-DF2": 2.05, "ωB97M-V": 2.16}, "agreement": "The slab's 5 methods with dispersion agree on the sign, and span 0.33 eV, or 16% of r²SCAN+rVV10's value."}], "states": [{"state": "the reaction's top", "energy_eV": 2.07, "lengths_Å": {"H134–C141": 1.36, "Ru140–N126": 2.15, "N126–H134": 1.35, "Ru140–C141": 2.94, "Ru140–C142": 2.93, "Ru140–C145": 2.4, "Ru140–C146": 2.12, "Ru140–C147": 2.32}, "height_of_its_Ru_above_the_undisturbed_layer's_highest_heavy_atom_Å": -0.7, "bonded_neighbours_Å": {"N126": "H133 1.02, H134 1.35, C127 1.41, Ru140 2.15", "H134": "N126 1.35, C141 1.36", "Ru140": "8 C at 2.12 to 2.40, N126 2.15", "C141": "H148 1.09, H134 1.36, C142 1.44, C147 1.49"}, "bader_charges_e": {"N126": -1.13, "H134": 0.32, "Ru140": 0.76, "C141": -0.18}, "gap_eV": {"r²SCAN+rVV10": 2.55, "HSE06-D3(BJ)": 3.49}, "dipole_e_Å": 0.84}, {"state": "the products on the surface", "energy_eV": 1.11, "lengths_Å": {"H134–C141": 1.08, "Ru140–N126": 2.29, "N126–H134": 2.44, "Ru140–C141": 2.77, "Ru140–C142": 2.33, "Ru140–C145": 2.16, "Ru140–C146": 2.12, "Ru140–C147": 2.21}, "height_of_its_Ru_above_the_undisturbed_layer's_highest_heavy_atom_Å": -1.2, "bonded_neighbours_Å": {"N126": "H133 1.02, C127 1.42, Ru140 2.29, Hf73 2.53", "H134": "C141 1.08", "Ru140": "9 C at 2.12 to 2.33, N126 2.29", "C141": "H134 1.08, H148 1.11, C147 1.51, C142 1.51"}, "bader_charges_e": {"N126": -1.16, "H134": 0.02, "Ru140": 0.82, "C141": 0.06}, "gap_eV": {"r²SCAN+rVV10": 2.41, "HSE06-D3(BJ)": 3.31}, "dipole_e_Å": 1.35}, {"state": "the surface without what leaves", "energy_eV": 2.07, "lengths_Å": {"Ru140–N126": 2.16}, "height_of_its_Ru_above_the_undisturbed_layer's_highest_heavy_atom_Å": -1.8, "bonded_neighbours_Å": {"N126": "H133 1.02, C127 1.39, Ru140 2.16, Hf73 2.35", "Ru140": "C161 2.09, C162 2.10, C157 2.17, C163 2.17, C158 2.17, C127 2.23, C128 2.33, N126 2.16"}, "bader_charges_e": {"N126": -1.23, "Ru140": 0.73}, "gap_eV": {"r²SCAN+rVV10": 2.29, "HSE06-D3(BJ)": 3.19}, "dipole_e_Å": 1.02}], "positions_Å": {"the reaction's top": "N126 8.55 1.54 18.19; C127 9.50 2.59 18.15; H133 7.69 1.88 17.74; H134 8.73 0.25 17.85; Ru140 8.10 1.05 20.23; C141 8.55 -1.04 18.22; C142 9.70 -1.11 19.09; C143 11.13 -1.20 18.67; C144 11.67 -2.62 18.80; C145 9.29 -1.02 20.42; C146 7.86 -1.04 20.50; C147 7.41 -0.89 19.16; H148 8.49 -1.66 17.33; H149 11.26 -0.86 17.64; H150 11.73 -0.54 19.31; H151 11.53 -3.01 19.82; H152 12.73 -2.65 18.56; H153 11.16 -3.29 18.11; H154 9.97 -1.06 21.27; H155 7.26 -1.30 21.36; H156 6.37 -0.96 18.86; C157 7.64 1.34 22.36; C158 8.84 2.06 22.05; C159 10.20 1.87 22.66; C160 10.28 0.77 23.70; C161 8.53 3.02 21.06; C162 7.14 2.89 20.72; C163 6.59 1.84 21.53; H164 7.55 0.53 23.07; H165 10.91 1.69 21.85; H166 10.50 2.82 23.11; H167 10.00 -0.20 23.29; H168 9.62 0.97 24.55; H169 11.30 0.68 24.09; H170 9.23 3.71 20.61; H171 6.59 3.53 20.04; H172 5.56 1.51 21.54"}, "notes_on_the_results": {"doubts": ["Its saddle wasn't followed down to the reactants and the products.", "Bonds that the equation doesn't show have changed in the reaction's top (Hf73–N126 parted), and its energy includes that."]}}], "rates": {"celsius": [150, 250, 350], "gas_pressure_Pa": 10, "log10_collisions_with_a_site_per_second": [4.2, 4.1, 4.1], "the_whole_molecule": {"vibrations": "estimated", "entropy_of_adsorption_J_per_mol_K_at_250_C_and_1_bar": -198, "desorption": {"log10_prefactor_per_second_at_250_C": 18.2, "arrhenius_activation_energy_eV_at_250_C": {"r²SCAN+rVV10": 0.98, "rev-vdW-DF2": 0.86, "optB88-vdW": 1.25, "HSE06-D3(BJ)": 1.11, "ωB97M-V": 1.12}, "log10_rate_constant_per_second": {"r²SCAN+rVV10": [6.5, 8.8, 10.3], "rev-vdW-DF2": [8.0, 10.0, 11.3], "optB88-vdW": [3.3, 6.2, 8.1], "HSE06-D3(BJ)": [4.9, 7.5, 9.2], "ωB97M-V": [4.9, 7.4, 9.2], "spread": [4.7, 3.8, 3.2]}}, "log10_share_of_sites_taken_if_it_did_not_react": {"r²SCAN+rVV10": [-2.3, -4.6, -6.2], "rev-vdW-DF2": [-3.8, -5.8, -7.2], "optB88-vdW": [-0.1, -2.0, -4.0], "HSE06-D3(BJ)": [-0.8, -3.4, -5.1], "ωB97M-V": [-0.8, -3.3, -5.1], "spread": [3.7, 3.8, 3.2]}}, "reactions": [{"equation": "[C₆H₆N]H* + Ru(EtCp)₂ → [C₆H₆N]Ru(EtCp)* + EtCpH, where the inhibitor's group is in square brackets", "vibrations": "estimated", "over_its_transition_state_from_the_bound_molecule": {"log10_prefactor_per_second_at_250_C": 12.1, "arrhenius_activation_energy_eV_at_250_C": {"r²SCAN+rVV10": 3.03, "rev-vdW-DF2": 2.9, "optB88-vdW": 2.89, "HSE06-D3(BJ)": 3.31, "ωB97M-V": 3.51}, "log10_rate_constant_per_second": {"r²SCAN+rVV10": [-24.1, -17.2, -12.5], "rev-vdW-DF2": [-22.5, -15.9, -11.4], "optB88-vdW": [-22.4, -15.8, -11.3], "HSE06-D3(BJ)": [-27.3, -19.8, -14.7], "ωB97M-V": [-29.8, -21.8, -16.3], "spread": [7.4, 6.0, 5.0]}}, "log10_reverse_rate_constant_per_second": {"r²SCAN+rVV10": [3.0, 4.9, 6.2], "rev-vdW-DF2": [4.1, 5.8, 7.0], "optB88-vdW": [3.6, 5.3, 6.6], "HSE06-D3(BJ)": [3.5, 5.3, 6.6], "ωB97M-V": [0.7, 3.1, 4.7], "spread": [3.4, 2.7, 2.3]}, "desorption_of_its_by_product": {"log10_prefactor_per_second_at_250_C": 19.2, "arrhenius_activation_energy_eV_at_250_C": {"r²SCAN+rVV10": 0.83, "rev-vdW-DF2": 0.72, "optB88-vdW": 0.95, "HSE06-D3(BJ)": 0.69, "ωB97M-V": 0.77}, "log10_rate_constant_per_second": {"r²SCAN+rVV10": [9.3, 11.2, 12.5], "rev-vdW-DF2": [10.5, 12.2, "at once"], "optB88-vdW": [7.8, 10.0, 11.4], "HSE06-D3(BJ)": [10.9, 12.5, "at once"], "ωB97M-V": [10.0, 11.7, 12.9], "spread": [3.1, 2.5, null]}}, "log10_chance_that_a_colliding_molecule_reacts_before_it_leaves": {"r²SCAN+rVV10": [-30.6, -25.9, -22.7], "rev-vdW-DF2": [-30.5, -25.9, -22.7], "optB88-vdW": [-25.7, -22.0, -19.4], "HSE06-D3(BJ)": [-32.2, -27.3, -23.9], "ωB97M-V": [-34.6, -29.2, -25.5], "spread": [8.9, 7.2, 6.1]}, "log10_rate_per_site_per_second": {"r²SCAN+rVV10": [-26.4, -21.8, -18.6], "rev-vdW-DF2": [-26.3, -21.7, -18.6], "optB88-vdW": [-22.4, -17.9, -15.3], "HSE06-D3(BJ)": [-28.1, -23.2, -19.8], "ωB97M-V": [-30.5, -25.1, -21.4], "spread": [8.1, 7.2, 6.1]}}]}}, "run_times": ["annealing of the layer with the learned potential PET-MAD and D3(BJ), 2 runs (139 to 153 atoms): 311 to 340 s each on 16 vCPUs (Intel Xeon).", "search for the precursor's poses on the layer with the learned potential PET-MAD and D3(BJ), 2 runs (172 to 186 atoms): 1,055 to 1,281 s each on 16 vCPUs (AMD EPYC).", "search for the precursor's reaction in the layer with the learned potential PET-MAD and D3(BJ), 4 runs (172 to 186 atoms): 3,573 to 4,321 s each on 16 vCPUs (AMD EPYC).", "r²SCAN+rVV10 relaxation of a molecule in the DFT code, with the learned potential PET-MAD choosing the steps (33 atoms): 97 s on 16 vCPUs (AMD EPYC).", "r²SCAN+rVV10 single point of a molecule in the DFT code, with a search for lower electronic states (33 atoms): 42 s on 16 vCPUs (AMD EPYC).", "r²SCAN+rVV10 relaxation, with the learned potential PET-MAD choosing the steps, 15 runs (139 to 186 atoms): 33 to 411 s each on 16 vCPUs (AMD EPYC, Intel Xeon).", "anneals by molecular dynamics, and relaxations with a learned potential, and not DFT, 4 runs (172 to 186 atoms): 49 to 127 s each on one shared H100.", "r²SCAN+rVV10 single point, with a search for lower electronic states, 11 runs (139 to 186 atoms): 231 to 975 s each on 16 vCPUs (AMD EPYC, Intel Xeon).", "r²SCAN+rVV10 held relaxation, with the learned potential PET-MAD choosing the steps (186 atoms): 141 s on 16 vCPUs (Intel Xeon).", "r²SCAN+rVV10 search for a saddle in the DFT code, with the learned potential PET-MAD choosing the steps, 4 runs (172 to 186 atoms): 168 to 275 s each on 16 vCPUs (AMD EPYC).", "r²SCAN+rVV10 relaxation of a molecule in the DFT code, with the learned potential PET-MAD choosing the steps (17 atoms): 28 s on 8 vCPUs (AMD EPYC).", "r²SCAN+rVV10 single point of a molecule in the DFT code, with a search for lower electronic states (17 atoms): 52 s on 8 vCPUs (AMD EPYC).", "rev-vdW-DF2 single point, with a search for lower electronic states, 2 runs (139 to 153 atoms): 137 to 265 s each on 16 vCPUs (AMD EPYC, Intel Xeon).", "optB88-vdW single point, with a search for lower electronic states, 2 runs (139 to 153 atoms): 96 to 261 s each on 16 vCPUs (Intel Xeon).", "HSE06-D3(BJ) single point, with a search for lower electronic states, 2 runs (139 to 153 atoms): 647 to 712 s each on 16 vCPUs (AMD EPYC, Intel Xeon).", "rev-vdW-DF2 single point of a molecule in the DFT code, with a search for lower electronic states (33 atoms): 40 s on 16 vCPUs (AMD EPYC).", "optB88-vdW single point of a molecule in the DFT code, with a search for lower electronic states (33 atoms): 45 s on 16 vCPUs (AMD EPYC).", "HSE06-D3(BJ) single point of a molecule in the DFT code, with a search for lower electronic states (33 atoms): 14 s on one H100.", "rev-vdW-DF2 single point of a molecule in the DFT code, with a search for lower electronic states (17 atoms): 42 s on 8 vCPUs (Intel Xeon).", "optB88-vdW single point of a molecule in the DFT code, with a search for lower electronic states (17 atoms): 43 s on 8 vCPUs (Intel Xeon).", "HSE06-D3(BJ) single point of a molecule in the DFT code, with a search for lower electronic states (17 atoms): 54 s on 8 vCPUs (Intel Xeon).", "rev-vdW-DF2 single points on 5 structures in the DFT code, with a search for lower electronic states (186 atoms): 1,454 s on 16 vCPUs (Intel Xeon).", "optB88-vdW single points on 5 structures in the DFT code, with a search for lower electronic states (186 atoms): 806 s on 16 vCPUs (Intel Xeon).", "HSE06-D3(BJ) single points on 5 structures in the DFT code, with a search for lower electronic states (186 atoms): 10,199 s on 16 vCPUs (Intel Xeon).", "ωB97M-V single point, with a search for lower electronic states (139 atoms): 4,199 s on 16 vCPUs (Intel Xeon).", "ωB97M-V single point of a molecule in the DFT code, with a search for lower electronic states (33 atoms): 135 s on 16 vCPUs (AMD EPYC).", "ωB97M-V single point of a molecule in the DFT code, with a search for lower electronic states (17 atoms): 148 s on 8 vCPUs (Intel Xeon).", "rev-vdW-DF2 single points on 4 structures in the DFT code, with a search for lower electronic states (172 atoms): 900 s on 16 vCPUs (Intel Xeon).", "optB88-vdW single points on 4 structures in the DFT code, with a search for lower electronic states (172 atoms): 733 s on 16 vCPUs (Intel Xeon).", "HSE06-D3(BJ) single points on 4 structures in the DFT code, with a search for lower electronic states (172 atoms): 7,947 s on 16 vCPUs (Intel Xeon).", "a run of the DFT code that needed more memory (172 atoms): 8,653 s on 16 vCPUs (Intel Xeon).", "ωB97M-V single points on 4 structures in the DFT code, with a search for lower electronic states (172 atoms): 4,656 s on 32 vCPUs (AMD EPYC)."]}